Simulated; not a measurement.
{"formula": "Ag2CdGeTeSe3", "space_group": "Cm", "property": "effective masses", "method": {"name": "r²SCAN+rVV10 without spin–orbit coupling or phonons, as the bare bands' conductivity masses, averaged over each edge's carriers at 300 K", "program": "The DFT code and BoltzTraP2 26.3.1"}, "notes": ["A carrier's mass is the harmonic mean over directions.", "The distance to the next band is the least at one k-point, among the states within 0.1 eV of the edge.", "A density-of-states mass gives the effective density of states at 300 K, and can lie under the conductivity mass where a band isn't parabolic.", "Spin–orbit coupling on its heavy atoms can change the masses markedly.", "The remaining notes are on the crystal's structure and ground state.", "The ground state's two gaps alone don't show whether spin–orbit coupling has inverted the bands.", "r²SCAN+rVV10 puts Cu's and Ag's filled d levels too high, so such a compound's gap is typically 0.6 to 1.1 eV too narrow, and can close."], "caution": "Some of these results are doubtful; see the notes after them.", "values": {"electron_mass_mₑ": 0.073, "electron_masses_by_direction_mₑ": {"along b": 0.056, "at 13° from a": 0.079, "at 13° from the normal to the ab plane": 0.092}, "electron_density_of_states_mass_mₑ": 0.064, "effective_density_of_conduction_states_at_300_K_per_cm3": 4e+17, "conduction_bottom_at": "Γ", "distance_to_the_next_conduction_band_eV": 1.86, "hole_mass_mₑ": 0.46, "hole_masses_by_direction_mₑ": {"along b": 0.19, "at 9° from the normal to the ab plane": 0.9, "at 9° from a": 6.5}, "hole_density_of_states_mass_mₑ": 1.1, "effective_density_of_valence_states_at_300_K_per_cm3": 2.8e+19, "valence_top_at": "Γ", "distance_to_the_next_valence_band_eV": 0.16}, "structure": {"cell": {"a": 8.529, "b": 8.358, "c": 7.38, "beta": 124.12}, "sites": [["Ag", "4b", 0, 0.2287, 0], ["Cd", "2a", 0.4705, 0, 0.4801], ["Ge", "2a", 0.9653, 0, 0.4816], ["Te", "2a", 0.3313, 0, 0.7476], ["Se", "2a", 0.8499, 0, 0.7087], ["Se", "4b", 0.3644, 0.2721, 0.2451]], "relaxed_in": "r²SCAN+rVV10", "starting_structure": "a calculated one from the Open Quantum Materials Database"}, "ground_state": {"method": "r²SCAN+rVV10", "program": "dft", "energy_above_hull_meV_per_atom": 40, "magnetic_order": "none"}, "notes_on_the_results": {"notes": ["The gap of these bands, 0.18 eV, is well under HSE06's with spin–orbit coupling, 0.62, so a light band's mass is probably too light."], "on_the_method": {"known_error": "These bands' gap is far from HSE06's, which our tests don't cover, and a light band's mass can then be off by a factor of two or more."}}, "run_times": {"this_property": ["r²SCAN+rVV10 single point with band energies, 5 runs (8 atoms, 96 k-points): from 10 s (bands at 72 k-points) to 24 s (bands at 320 k-points) on 16 vCPUs, summing to 96 s.", "r²SCAN+rVV10 single point with band energies (8 atoms, 96 k-points, bands at 21 k-points): 23 s on 4 vCPUs (Intel Xeon).", "BoltzTraP2, band interpolation and Boltzmann transport (8 atoms, 4 bands, 607 irreducible k-points): 33 s on 4 vCPUs (AMD EPYC).", "Together these used 29 vCPU-minutes."]}}